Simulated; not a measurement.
{"property": "hyperfine couplings of a paramagnetic defect, as ESR and ENDOR would see them", "host": "diamond", "formula": "C", "defect": "B on a site of C next to B on a site of C", "symbol": "B_C–B_C", "charge": -1, "spin_S": "1/2", "method": "Every coupling is calculated by DFT, and not measured, in the plane-wave PAW program VASP 6.6.1 (a patched build), with the tensors as in Szász, Hornos, Marsman and Gali (Phys. Rev. B 88, 075202). Each is under its method's name: the screened hybrid HSE06; DD-PBE0, an unscreened hybrid with a share of 1/ε∞ = 0.173 of exact exchange (with ε∞ from r²SCAN in our DFT code); the meta-GGA r²SCAN; or the GGA PBEsol. With less exact exchange a trapped carrier tends to spread further. The cell has 216 sites, on r²SCAN's lattice from our DFT code, with the Γ point alone, a cutoff of 400 eV and the PAW files B and C. The starting structure and the spin came from an earlier search over sites, shapes and spins, in r²SCAN and HSE06 in our DFT code. HSE06 relaxed it at that spin, aiming at forces under 0.05 eV/Å. Each method was then made self-consistent at that one structure and spin, from HSE06's orbitals. The contact term includes VASP's perturbative term for the core's polarisation at B and C, which VASP finds with a GGA's potential in every method. The calculation is scalar-relativistic, with no spin–orbit coupling, and so has no g shift and no orbital term. It has no vibrations either. Nuclear spins, moments and abundances are from EasySpin's table, after Stone (IAEA INDC(NDS)-0658 and 0650).", "lab_check": "For nuclei other than transition-metal guests' own, the method passed its check against 73 measured couplings of 45 centres: HSE06's median error in a coupling's size was 7%, with 65 within 30%. DD-PBE0's was 7%, r²SCAN's 10% and PBEsol's 19%. HSE06's median error in 16 measured quadrupole couplings' sizes was 8%, and 58 of 71 centres had the point group of their source's model. Signs weren't checked, and many of the measured values were read from abstracts or from others' tables. Another 8 measured centres have no finished calculation.", "known_error": "In tests in HSE06 on a few centres, the largest coupling of the atom with the most spin changed by up to 7% in a cell twice as large (5 centres, in SiC, AlN, Si₃N₄ and HfO₂), by up to 3% with a higher cutoff and finer grids (9 centres), and by under 1% when relaxed further (10). In the first two of those tests, weaker couplings changed by up to 11% and 6%. All of those were at the Γ point. For five more centres in smaller cells of InGaZnO₄, In₂O₃ and ZnO, three of them at a mean-value point, the higher cutoff and finer grids changed none by over 4%. In narrower gaps the spin reaches further, and the errors are larger: for Se⁺ in Si, in PBEsol, 512 sites on a mesh changed the nearest Si's coupling by about 20%, and a weaker one by over a factor of two. Each PAW file was tested on a few small radicals or free ions, against all-electron X2C in PySCF in the same functional, with the coupling's operator by our own code. Each isotope below has VASP's error in a for the worst test with s-like spin, and for the worst with pure p or d spin, whose a comes from polarisation alone, where there was such a test. Those errors are percentages of the all-electron HSE06 value, and a positive one lies on the side away from zero. With p or d spin, much of r²SCAN's and PBEsol's difference from HSE06 in a is this error in the core's treatment, so b and the atoms' spins compare the functionals more fairly. The field gradients weren't tested in that way. Quadrupole couplings of B, Zn, Ga, Ge and In may be somewhat off. Searching 61 defects again, with three times the random moves, found a lower state at 7 of their 183 stable charges (4%).", "definitions": "Couplings are for H = S·A·I, with the state's whole spin S, and include the sign of the isotope's magnetic moment. The isotropic part a is the contact term. The axial part b is half of the dipolar principal value of largest size, so an axial tensor has a + 2b along its axis and a − b across it. At g = 2, 28.0 MHz splits a line by 1 mT. Vzz is the electric field gradient's principal value of largest size, and η is |Vxx − Vyy|/|Vzz|. In the methods other than HSE06, b and Vzz are from the principal values whose axes lie nearest to HSE06's. An atom's spin is the net spin, in electrons, of all the space that is nearer to it than to any other atom, so a vacancy's is shared among its neighbours. The parts by angular momentum are those within its PAW sphere, which misses much of a diffuse orbital and can take in some of a neighbour's. Places are in Å from the defect's middle. They and the axes are in the Cartesian frame of the primitive cell below. A small v is a vacancy.", "structure_in_HSE06": {"in_words": "One B lies on a 4-fold site of C, with 3 C at 1.56 Å and 1 B at 1.77 Å. One B lies on a 4-fold site of C, with 3 C at 1.56 Å and 1 B at 1.77 Å. Those two atoms are 1.77 Å apart.", "atoms_as_element_x_y_z_spin": ["B 0.51 0.51 0.51 0.31", "B -0.51 -0.51 -0.51 0.31", "C 0.48 -1.36 -1.36 0.02", "C -1.36 -1.36 0.48 0.02", "C 1.36 1.36 -0.48 0.02", "C 1.36 -0.48 1.36 0.02", "C -1.36 0.48 -1.36 0.02", "C -0.48 1.36 1.36 0.02"]}, "spin_on_all_atoms_by_element": {"HSE06": {"B": 0.62, "C": 0.38}, "DD-PBE0": {"B": 0.6, "C": 0.4}, "r²SCAN": {"B": 0.6, "C": 0.4}, "PBEsol": {"B": 0.54, "C": 0.46}}, "isotopes": {"¹¹B": {"I": "3/2", "γ/2π_MHz/T": 13.663, "Q_barn": 0.04059, "natural_abundance_percent": 80.1, "tests_on_radicals": {"with s-like spin": {"all_electron_a_in_HSE06_MHz": 375, "VASP's_error_percent": {"HSE06": 1, "r²SCAN": 2, "PBEsol": 4}}, "with pure p spin": {"all_electron_a_in_HSE06_MHz": -22.0, "VASP's_error_percent": {"HSE06": 99, "r²SCAN": -81, "PBEsol": 5}}, "VASP's_error_in_b_in_HSE06_percent": 2}}, "¹³C": {"I": "1/2", "γ/2π_MHz/T": 10.708, "natural_abundance_percent": 1.07, "tests_on_radicals": {"with s-like spin": {"all_electron_a_in_HSE06_MHz": 288, "VASP's_error_percent": {"HSE06": 1, "r²SCAN": 9, "PBEsol": 5}}, "with pure p spin": {"all_electron_a_in_HSE06_MHz": 83.2, "VASP's_error_percent": {"HSE06": 5, "r²SCAN": 40, "PBEsol": 19}}, "VASP's_error_in_b_in_HSE06_percent": 3}}}, "about_the_shells": "No symmetry was imposed on the runs. The approximate point group has those of the crystal's operations that keep the nearby atoms within 0.07 Å (0.2 Å in a flexible network, if its bonds match), and the main spins and their couplings within 15%, in HSE06 or on a mesh if one was run. Spins and tensors are averaged over it, since the supercell and its k-point often have less symmetry than the defect. Where they split like nuclei by more than that, the group found is too low. A shell is the nuclei of one element that lie about as far from the defect's middle and whose principal values match within about 5% of the largest, by symmetry or by chance. Its values are their mean, and its place, neighbours and axis are those of one of them. Only the defect's own atoms, those with the most spin and the most strongly coupled are given, and none that lies nearly as close to the defect's image in the next cell. The values are for one frozen structure, whose spin can be gathered on fewer atoms than ESR finds. A real centre that hops or tunnels between like distortions shows their average, and one on another of the host's sites may differ.", "approximate_point_group": "D3d", "shells": [{"nucleus": "¹¹B", "count": 2, "role": "the defect's own and the one with the most spin in HSE06", "place_Å": "0.51 0.51 0.51", "neighbours": "3 C at 1.56 Å and 1 B at 1.77 Å", "spin_on_each_atom": {"HSE06": 0.31, "DD-PBE0": 0.302, "r²SCAN": 0.301, "PBEsol": 0.269}, "spin_in_its_sphere_in_HSE06": {"s": 0.016, "p": 0.224}, "isotropic_a_MHz": {"HSE06": 31.1, "DD-PBE0": 28.5, "r²SCAN": 49.8, "PBEsol": 21.2}, "core's_part_of_a_in_HSE06_MHz": -37.0, "axial_b_MHz": {"HSE06": 29.8, "DD-PBE0": 29.2, "r²SCAN": 30.0, "PBEsol": 25.7}, "principal_values_in_HSE06_MHz": [90.7, 1.24, 1.24], "axis_of_b_in_HSE06": "0.58 0.58 0.58", "quadrupole_coupling_eQVzz/h_MHz": {"HSE06": 2.04, "DD-PBE0": 1.97, "r²SCAN": 1.93, "PBEsol": 1.68}, "η_in_HSE06": 0.0}, {"nucleus": "¹³C", "count": 6, "place_Å": "-2.23 -0.44 -2.23", "from_the_nearest_atom_with_the_most_spin_Å": 2.44, "neighbours": "4 C at 1.53 to 1.55 Å", "spin_on_each_atom": {"HSE06": 0.028, "DD-PBE0": 0.028, "r²SCAN": 0.029, "PBEsol": 0.029}, "spin_in_its_sphere_in_HSE06": {"s": 0.003, "p": 0.019}, "isotropic_a_MHz": {"HSE06": 18.8, "DD-PBE0": 18.2, "r²SCAN": 21.0, "PBEsol": 16.1}, "core's_part_of_a_in_HSE06_MHz": -3.71, "axial_b_MHz": {"HSE06": 3.86, "DD-PBE0": 3.9, "r²SCAN": 4.08, "PBEsol": 3.94}, "principal_values_in_HSE06_MHz": [26.6, 15.0, 14.9], "axis_of_b_in_HSE06": "0.61 0.52 0.61"}, {"nucleus": "¹³C", "count": 6, "place_Å": "-0.48 1.36 1.36", "from_the_nearest_atom_with_the_most_spin_Å": 1.56, "neighbours": "3 C at 1.53 to 1.54 Å and 1 B at 1.56 Å", "spin_on_each_atom": {"HSE06": 0.018, "DD-PBE0": 0.019, "r²SCAN": 0.017, "PBEsol": 0.021}, "spin_in_its_sphere_in_HSE06": {"p": 0.008}, "isotropic_a_MHz": {"HSE06": 2.16, "DD-PBE0": 2.04, "r²SCAN": 3.96, "PBEsol": 1.41}, "core's_part_of_a_in_HSE06_MHz": -1.61, "axial_b_MHz": {"HSE06": 3.13, "DD-PBE0": 3.16, "r²SCAN": 3.28, "PBEsol": 3.17}, "principal_values_in_HSE06_MHz": [8.42, -1.22, -0.73], "axis_of_b_in_HSE06": "-0.21 0.69 0.69"}, {"nucleus": "¹³C", "count": 6, "place_Å": "-3.12 0.45 -3.12", "from_the_nearest_atom_with_the_most_spin_Å": 3.81, "neighbours": "4 C at 1.53 to 1.54 Å", "spin_on_each_atom": {"HSE06": 0.006, "DD-PBE0": 0.006, "r²SCAN": 0.006, "PBEsol": 0.006}, "spin_in_its_sphere_in_HSE06": {"s": 0.001, "p": 0.003}, "isotropic_a_MHz": {"HSE06": 4.05, "DD-PBE0": 3.98, "r²SCAN": 4.55, "PBEsol": 3.65}, "core's_part_of_a_in_HSE06_MHz": -0.68, "axial_b_MHz": {"HSE06": 0.96, "DD-PBE0": 0.98, "r²SCAN": 1.05, "PBEsol": 1.02}, "principal_values_in_HSE06_MHz": [5.98, 3.14, 3.03], "axis_of_b_in_HSE06": "0.67 -0.33 0.67"}, {"nucleus": "¹³C", "count": 6, "place_Å": "-4.01 -4.01 -0.44", "from_the_nearest_atom_with_the_most_spin_Å": 4.95, "neighbours": "4 C at 1.54 Å", "spin_on_each_atom": {"HSE06": 0.003, "DD-PBE0": 0.003, "r²SCAN": 0.004, "PBEsol": 0.004}, "spin_in_its_sphere_in_HSE06": {"p": 0.002}, "isotropic_a_MHz": {"HSE06": 1.75, "DD-PBE0": 1.72, "r²SCAN": 2.2, "PBEsol": 1.6}, "core's_part_of_a_in_HSE06_MHz": -0.47, "axial_b_MHz": {"HSE06": 0.53, "DD-PBE0": 0.55, "r²SCAN": 0.62, "PBEsol": 0.64}, "principal_values_in_HSE06_MHz": [2.82, 1.27, 1.18], "axis_of_b_in_HSE06": "0.67 0.67 0.31"}, {"nucleus": "¹³C", "count": 6, "place_Å": "1.33 3.11 1.33", "from_the_nearest_atom_with_the_most_spin_Å": 2.85, "neighbours": "4 C at 1.54 to 1.55 Å", "spin_on_each_atom": {"HSE06": -0.001, "DD-PBE0": -0.001, "r²SCAN": -0.001, "PBEsol": 0.0}, "spin_in_its_sphere_in_HSE06": {"p": -0.001}, "isotropic_a_MHz": {"HSE06": -1.98, "DD-PBE0": -1.85, "r²SCAN": -2.22, "PBEsol": -1.64}, "core's_part_of_a_in_HSE06_MHz": 0.17, "axial_b_MHz": {"HSE06": 0.34, "DD-PBE0": 0.33, "r²SCAN": 0.34, "PBEsol": 0.33}, "principal_values_in_HSE06_MHz": [-2.41, -2.22, -1.3], "axis_of_b_in_HSE06": "0.35 0.87 0.35"}, {"nucleus": "¹³C", "count": 6, "place_Å": "2.22 4.00 2.22", "from_the_nearest_atom_with_the_most_spin_Å": 4.25, "neighbours": "4 C at 1.54 Å", "spin_on_each_atom": {"HSE06": 0.002, "DD-PBE0": 0.002, "r²SCAN": 0.002, "PBEsol": 0.003}, "spin_in_its_sphere_in_HSE06": {"p": 0.001}, "isotropic_a_MHz": {"HSE06": 0.83, "DD-PBE0": 0.83, "r²SCAN": 1.16, "PBEsol": 0.75}, "core's_part_of_a_in_HSE06_MHz": -0.32, "axial_b_MHz": {"HSE06": 0.39, "DD-PBE0": 0.41, "r²SCAN": 0.46, "PBEsol": 0.5}, "principal_values_in_HSE06_MHz": [1.61, 0.46, 0.42], "axis_of_b_in_HSE06": "0.52 0.67 0.52"}, {"nucleus": "¹³C", "count": 12, "place_Å": "-2.23 1.35 -0.45", "from_the_nearest_atom_with_the_most_spin_Å": 2.54, "neighbours": "4 C at 1.53 to 1.55 Å", "spin_on_each_atom": {"HSE06": 0.002, "DD-PBE0": 0.002, "r²SCAN": 0.002, "PBEsol": 0.003}, "spin_in_its_sphere_in_HSE06": {"p": 0.002}, "isotropic_a_MHz": {"HSE06": -0.07, "DD-PBE0": -0.09, "r²SCAN": 0.04, "PBEsol": -0.2}, "core's_part_of_a_in_HSE06_MHz": -0.42, "axial_b_MHz": {"HSE06": 0.6, "DD-PBE0": 0.58, "r²SCAN": 0.58, "PBEsol": 0.52}, "principal_values_in_HSE06_MHz": [-1.17, 1.13, -0.18]}], "agreement_between_methods": {"about": "Each is against HSE06. The overlap is 1 − Σ|s − s′|/Σ(|s| + |s′|) over all atoms, and is 1 where their spins are the same. The counts and the mean are over the shells above that have a principal value of 5 MHz or more in HSE06, and the mean is of the changes' sizes, in the principal value whose axis lies nearest to that of HSE06's largest.", "DD-PBE0": {"overlap_of_the_atoms'_spins": 0.98, "shells_with_the_same_sign_of_a": "4 of 4", "same_strongest_shell": true, "mean_change_in_the_largest_principal_value_percent": 2}, "r²SCAN": {"overlap_of_the_atoms'_spins": 0.97, "shells_with_the_same_sign_of_a": "4 of 4", "same_strongest_shell": true, "mean_change_in_the_largest_principal_value_percent": 17}, "PBEsol": {"overlap_of_the_atoms'_spins": 0.92, "shells_with_the_same_sign_of_a": "4 of 4", "same_strongest_shell": true, "mean_change_in_the_largest_principal_value_percent": 11}}, "host_crystal": {"space_group": "Fd-3m", "primitive_cell_Å": ["0.0000 1.7799 -1.7799", "-1.7799 -1.7799 0.0000", "0.0000 1.7799 1.7799"], "supercell_matrix": [[-3, 0, 3], [-3, 0, -3], [-3, -6, -3]], "nearest_image_Å": 10.7}, "run_times": ["a rough start in PBEsol or PBEsol+U, an HSE06 relaxation, and the couplings in HSE06 and then in the three other methods, in VASP (216 atoms): 1,932 s on 16 vCPUs (AMD EPYC)."]}